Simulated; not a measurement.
{"formula": "V6NiSb", "space_group": "Pm-3", "property": "magnetic moments under pressure", "method": {"name": "r²SCAN, from cells of slightly less and more volume with the shape and atoms relaxed, at 0 K", "program": "dft", "known_error": "In our tests of r²SCAN on three strongly magnetic metals, the net moment's fall with pressure was within 12% of the measured one in two of them, but three times too small in YFe₂, and in 29 crystals whose d ln m/d ln V was 1 or more, another meta-GGA found no magnetic order in half, and typically differed by a factor of two in the rest."}, "notes": ["The values leave out spin–orbit coupling.", "The remaining notes are on the crystal's structure and ground state.", "r²SCAN can give a metal moments that are too large, or that the real one lacks, and can choose the wrong order."], "structure": {"cell": {"a": 4.796}, "sites": [["V", "6f", 0.2359, 0, 0.5], ["Ni", "1a", 0, 0, 0], ["Sb", "1b", 0.5, 0.5, 0.5]], "relaxed_in": "r²SCAN", "starting_structure": "a calculated one from the Open Quantum Materials Database"}, "values": {"log_moment_slope_with_log_volume": 1.19, "hydrostatic_bulk_modulus_GPa": 188}, "ground_state": {"method": "r²SCAN", "program": "dft", "energy_above_hull_meV_per_atom": 99, "magnetic_order": "ferromagnetic"}, "notes_on_the_results": {"notes": ["With 2% less and more volume (steps of 0.02 in ln V), and the shape and atoms relaxed, in the same magnetic order, the pressure changes by +3.92 and −3.60 GPa, which is a bulk modulus of 188 GPa.", "The integral of the spin density's size, which is 0.50 μB per atom, changes by −2.43% when squeezed and by +2.34% when stretched, so d ln m/d ln V is 1.19. The net moment changes by −0.085 and +0.081 μB per formula unit."]}, "run_times": {"this_property": ["r²SCAN relaxation in a fixed cell, 3 runs (8 atoms, 864 k-points, spin-polarised, 3 steps): 16 to 24 s each on 16 vCPUs (Intel Xeon), summing to 63 s."]}}